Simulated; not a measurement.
{"formula": "Mg5InGa", "space_group": "C2/c", "property": "plasma frequency and Fermi velocity", "method": {"name": "r²SCAN", "program": "The DFT code and BoltzTraP2 26.3.1", "known_error": "In our tests on 28 metals, its plasma frequencies missed the measured ones by 13% in the median and were mostly too high, most of all in the magnets Fe and FeSn, at 1.7 and 2.6 times the measured."}, "notes": ["BoltzTraP2 interpolated the bands from 12322 irreducible k-points. The sums over the Fermi surface are at 300 K, without spin–orbit coupling. The plasma frequency is Drude's, unscreened. All electrons are taken to have one mean free path λ, which isn't calculated. Correlations that make electrons heavier are left out."], "values": {"plasma_frequency_eV": 5.68, "rms_fermi_velocity_1e5_m_per_s": 8.96, "resistivity_times_mean_free_path_1e-16_ohm_m2": 14.8, "lowest_plasma_frequency_eV": 5.22, "highest_plasma_frequency_eV": 6.09, "resistivity_times_mean_free_path_along_best_axis_1e-16_ohm_m2": 13.2, "resistivity_times_mean_free_path_along_worst_axis_1e-16_ohm_m2": 17.3}, "structure": {"cell": {"a": 7.81, "b": 8.174, "c": 10.099, "beta": 107.5}, "sites": [["Mg", "4e", 0, 0.1572, 0.25], ["Mg", "8f", 0.1118, 0.3545, 0.5326], ["Mg", "8f", 0.2008, 0.1954, 0.8367], ["In", "4a", 0, 0, 0], ["Ga", "4e", 0, 0.4985, 0.25]], "relaxed_in": "r²SCAN", "starting_structure": "a calculated one from the Alexandria database"}, "ground_state": {"method": "r²SCAN", "program": "dft", "energy_above_hull_meV_per_atom": 93, "magnetic_order": "none"}, "notes_on_the_results": {"notes": ["The plasma frequency is 6.09 eV along a, 5.69 normal to the ab plane and 5.22 along b, with a root mean square of 5.68. On their own k-mesh, these sums have 0.34 states per eV and atom at the Fermi level.", "The resistivity times λ is 13.2 × 10⁻¹⁶ Ω m² along a, 14.5 normal to the ab plane and 17.3 along b, with a harmonic mean of 14.8."]}, "run_times": {"this_property": ["r²SCAN single point with band energies, 17 runs (14 atoms, 144 k-points): from 14 s (bands at 74 k-points) to 4.1 min (bands at 2,054 k-points) on 16 vCPUs (Intel Xeon), summing to 25 min.", "BoltzTraP2, band interpolation and Boltzmann transport, 4 runs (14 atoms): from 6 s (7 bands, 74 irreducible k-points) to 16 s (8 bands, 1,469 irreducible k-points) on 4 vCPUs (AMD EPYC), summing to 38 s.", "BoltzTraP2, band interpolation and Boltzmann transport, 2 runs (14 atoms, 8 bands): 44 s (4,271 irreducible k-points) and 7.7 min (12,322 irreducible k-points) on 32 vCPUs.", "Together these used 11 vCPU-hours."]}}